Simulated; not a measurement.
{"formula": "Am6VO12", "space_group": "R-3", "property": "electric field gradients and quadrupole couplings", "method": {"name": "r²SCAN", "program": "dft", "known_error": "In our tests on 74 crystals, none a known magnet or with a U, 83 quadrupole couplings lay typically 10% from the measured ones, but small ones can be far off, and in four salts with nearly degenerate d orbitals Fe's Mössbauer splittings were mostly 1.6 to 3 times too large."}, "notes": ["The gradients are for atoms at rest. Vzz is the tensor's principal value of largest size. A coupling is the size of eQVzz/h, for the isotope's tabulated quadrupole moment Q (Stone, IAEA, INDC(NDS)-0833, 2021). A site's number counts its element's sites in the structure's order.", "Spin–orbit coupling is left out, which can move the gradients at and beside Am. In our tests it moved some heavy elements' by next to nothing, and Bi's in Bi₂Se₃ by over half.", "The gradients are those of the magnetic state, whose order, uneven filling of the orbitals or slight distortion can give a site a gradient or an asymmetry that the structure's symmetry forbids. Where it makes a site's atoms differ, the largest is given. An NQR line leaves out the hyperfine field of that order, which would split it.", "The remaining notes are on the crystal's structure and ground state.", "Nearly all the compounds of Am from which the hull is built are copies of like elements' compounds, so a missing competing phase is likelier than usual.", "A partly filled 5f shell has several states in r²SCAN, and a calculation can end in one that is up to 0.1 eV per atom above the lowest, with another gap and another ranking of the magnetic orders. In our tests against measurement, r²SCAN bound trivalent americium too weakly, by about 0.8 eV for each Am atom, and tetravalent by 0.4. So it can make americium divalent where it really isn't.", "The ground state's moments on americium are the spins alone, without the orbital moments that spin–orbit coupling brings. In trivalent americium, the usual kind, the orbital moment cancels the spin, so americium may really have no moment.", "r²SCAN puts the filled 5f levels of americium too high and the empty ones too low, which can close a gap, and then makes its magnetic order unreliable.", "Without a U, r²SCAN can turn an insulating oxide or halide with moments into a metal.", "r²SCAN can give a metal moments that are too large, or that the real one lacks, and can choose the wrong order."], "caution": "Some of these results are doubtful; see the notes after them.", "values": {"sites": {"Am": {"Vzz_1e21_V_per_m2": null}, "V": {"Vzz_1e21_V_per_m2": 2.71, "asymmetry": 0.0, "Vzz_axis": "along c", "isotope": "51V", "quadrupole_coupling_size_MHz": 3.41, "highest_NQR_line_MHz": 0.731}, "O1": {"Vzz_1e21_V_per_m2": 0.92, "asymmetry": 0.96, "isotope": "17O", "quadrupole_coupling_size_MHz": 0.568, "highest_NQR_line_MHz": 0.151}, "O2": {"Vzz_1e21_V_per_m2": 1.96, "asymmetry": 0.29, "isotope": "17O", "quadrupole_coupling_size_MHz": 1.21, "highest_NQR_line_MHz": 0.357}}}, "structure": {"cell": {"a": 9.872, "c": 9.509}, "sites": [["Am", "18f", 0.052, 0.2597, 0.6579], ["V", "3a", 0, 0, 0], ["O", "18f", 0.035, 0.2264, 0.4024], ["O", "18f", 0.0423, 0.1862, 0.894]], "relaxed_in": "r²SCAN", "starting_structure": "a guess, made by putting other elements into a known structure and scaling its cell"}, "ground_state": {"method": "r²SCAN", "program": "dft", "energy_above_hull_meV_per_atom": 22, "magnetic_order": "ferromagnetic"}, "notes_on_the_results": {"notes": ["In 10²¹ V/m², Vzz comes out as −27.4 (asymmetry 0.75) at Am. That isn't given as a value, since the f shell may be partly filled, and this calculation can't be relied on for which of its orbitals are filled.", "By Löwdin's projections, V's d orbitals hold 3.13 electrons, and dxy + dx²−y² − (dxz + dyz)/2 − dz² is −0.03, with z along the axis of Vzz. These counts move charge from anions to cations, so they compare only between sites with like neighbours, and to about 0.03 electron. A positive imbalance makes Vzz more positive, but uneven p orbitals, which aren't counted, often outweigh it.", "At O1 and O2, a coarser mesh of k-points may change the gradient by up to a quarter, or by 0.04 × 10²¹ V/m² where it is small.", "Where the asymmetry is near 1, Vzz's sign and axis say little.", "The remaining notes are on the crystal's structure and ground state.", "The V ions lie on a symmetry axis and, by a rough count from the net moment, may have their d level partly filled, and no run started from a Jahn–Teller distortion that alternates from ion to ion. So r²SCAN could have missed a gap that needs such a distortion, or an order of the orbitals or charges.", "Spin–orbit coupling takes the ground state's density of states at the Fermi level from 0.49 to 0.61 per eV per atom."]}, "run_times": {"this_property": ["r²SCAN single point with electric field gradients, 2 runs (19 atoms, spin-polarised): 56 s (325 k-points) and 3.3 min (800 k-points) on 16 vCPUs (Intel Xeon).", "r²SCAN single point (19 atoms, 324 k-points, spin-polarised): 88 s on 16 vCPUs (Intel Xeon).", "Together these used 92 vCPU-minutes."]}}